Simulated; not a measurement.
{"material": "amorphous SiO₂/largely crystalline HfO₂ with an oxide layer of 50% Be and 50% La, at 3.6×10¹⁴ cations/cm²", "family": "thinner and thicker dipole layers between amorphous silica and largely crystalline hafnia", "design": {"dopant": "La", "codopant": "Be", "share": 50, "cations": 4}, "added_cations_1e14_per_cm2": {"Be": 1.81, "La": 1.81}, "method": "Learned potentials made this structure. NEP89 quenched the two films, and PET-MAD relaxed them, and then, with every mass set to 25 u, melted the middle of the stack at 5000 K, held it at 3200 K for 4.5 ps, cooled it to 1400 K in 9 ps and then to 100 K, and relaxed it. r²SCAN at 500 eV (PAW, Γ point, dipole correction) then relaxed it for up to 12 steps, towards 0.12 eV/Å. Atoms tagged 0 stayed where the potentials put them, and those tagged 2 moved as one body. The undoped stacks' and crystalline oxides' values were calculated beforehand in the DFT code, with the same PAW files. A threshold shift is the vacuum step of a blank, which is the same stack with a layer of HfO₂, less this stack's. The blank's layer has as many cations as this one. What HSE06 adds to the blank is taken from a blank with eight. No cell was tested for whether bonds still join the silica to the hafnia.", "check_against_measurements": "At this dose the method failed its check. With La, Al and Y, mean shifts from the blank were 0.165 V off, where predicting no shift gives 0.166, though the three came out in the measured order. From the stack with no layer, which wasn't the check's zero, they were 0.05 V off. The measured values were interpolated or scaled from other doses, and the other elements and quantities are unchecked at this one. No measured shift was compared for Be. Measured with La alone, in other stacks: −55 mV for each 10¹⁴/cm² (Suarez-Segovia et al., IEEE Electron Device Letters), and −0.35 V from a cap of unknown dose (Sato et al., VLSI Symposium 2008).", "limits": "There is no silicon channel, gate metal or fixed charge, and the layer was put at the interface by hand. The potentials have no explicit long-range electrostatics. PET-MAD's energies favour large dipoles more than r²SCAN's do, so it probably exaggerates differences between layers. The slab's free faces can set its gap. The melt's height is fixed by an assumed volume for each oxide, which the added thickness mostly repeats.", "note": "This is one small glass. Its step scatters from glass to glass by 0.6 to 1.2 V, depending on the layer, so only the mean of many is a prediction. A state's shares are as the DFT code divides it among the atoms, and another division would give other shares.", "zero_of_the_shifts": "The blank only adds HfO₂ to HfO₂, which should shift nothing, yet its vacuum step lies 0.21 ± 0.05 V from that of the stack with no layer, for an unknown cause. So the zero of these shifts is unsure by about that much, and those from the blank were mostly more negative than the measured ones.", "threshold_shift_of_all_cells_V": {"mean": -0.301, "standard_error": 0.077, "cells": 127, "mean_from_the_stack_with_no_layer": -0.089}, "r2SCAN": {"vacuum_step_hafnia_less_silica_eV": -0.537, "slab_gap_eV": 4.438, "highest_filled_state_shares": {"O": 0.94, "Si": 0.0, "Hf": 0.05, "La": 0.0, "Be": 0.0}, "lowest_empty_state_shares": {"O": 0.4, "Si": 0.0, "Hf": 0.6, "La": 0.0, "Be": 0.0}, "threshold_shift_V": -0.651, "largest_force_left_eV_per_angstrom": 0.075, "dopants": {"Be": {"effective_coordination_number": 2.59, "oxygen_bond_angstrom": 1.525, "share_of_its_oxygens_on_Si": 0.4, "share_of_its_oxygens_on_Hf": 0.6}, "La": {"effective_coordination_number": 4.4, "oxygen_bond_angstrom": 2.338, "share_of_its_oxygens_on_Si": 0.78, "share_of_its_oxygens_on_Hf": 0.44}}, "Si_O_Si_bridges": 40, "oxygens_on_one_Si": 16, "O_O_bonds": 0}, "structure_from_the_learned_potentials": {"cell_angstrom": [10.5, 10.5, 28.0], "elements": "O O O O O O Si O O O O O Si Si O O Si O O Si O O Si Si O O O Si O Si Si O O O O O Si O O O Si O O Si Si Si O Si Si Si Si Si O O Si Si O O O O O Si O O Si O O O O O O O Hf O Hf Hf O Hf Hf Hf O Hf O O O O O O O Hf Hf O Hf Hf O O O O Hf O O O Hf O O O O Hf O O O O O Hf O O O Hf Hf Hf O Hf O O O Hf Hf O O O O O O O O O O Hf Hf O O O Hf O O La O Be O O La Be O", "tags": "110111010000111101000011111101010110011010100010111110011111100110000001211121212222122121212111212211212112111221112111122221221122122221211122111111111", "positions_angstrom": [[8.334, 2.565, 13.957], [2.212, 9.119, 13.009], [5.738, 10.232, 6.493], [3.973, 5.04, 10.59], [7.072, 4.759, 16.73], [3.809, 0.618, 10.928], [6.43, 6.566, 7.722], [9.59, 4.202, 12.138], [1.25, 0.537, 7.606], [0.655, 1.933, 5.486], [3.642, 8.702, 6.932], [6.142, 5.999, 9.243], [6.424, 2.655, 10.453], [4.836, 6.36, 10.176], [10.066, 1.291, 9.355], [3.99, 5.424, 13.228], [0.728, 7.141, 8.123], [2.291, 2.044, 9.533], [9.621, 7.134, 5.576], [8.644, 1.46, 8.461], [10.139, 5.967, 7.88], [3.02, 0.403, 5.814], [3.446, 4.447, 12.009], [7.546, 1.692, 15.059], [6.314, 6.211, 13.952], [8.301, 0.16, 15.18], [8.33, 7.846, 14.75], [0.87, 3.129, 15.375], [0.461, 9.756, 5.381], [5.001, 6.753, 13.251], [0.999, 1.764, 8.643], [5.015, 2.53, 9.556], [2.16, 6.698, 7.47], [0.832, 7.392, 9.712], [6.654, 4.042, 11.174], [4.944, 6.432, 7.007], [1.363, 0.512, 5.99], [7.69, 2.312, 9.459], [9.568, 9.076, 16.625], [7.773, 0.113, 8.235], [3.817, 1.434, 9.54], [8.379, 9.39, 6.064], [6.134, 1.512, 11.648], [7.14, 9.61, 7.121], [4.124, 10.233, 6.871], [3.674, 7.267, 7.642], [4.427, 8.149, 13.867], [10.28, 2.947, 6.471], [10.187, 7.914, 10.77], [9.109, 9.185, 15.057], [0.934, 8.262, 13.493], [4.599, 1.309, 12.147], [0.342, 3.005, 13.853], [0.056, 8.493, 7.527], [9.87, 8.713, 6.074], [3.47, 9.487, 13.991], [1.69, 4.574, 15.144], [8.773, 7.214, 10.642], [1.865, 4.529, 12.103], [1.547, 9.232, 18.015], [9.695, 1.474, 11.969], [9.252, 5.818, 6.524], [8.962, 2.128, 7.009], [5.334, 6.997, 11.608], [9.533, 2.751, 12.871], [9.746, 4.379, 5.88], [3.961, 7.389, 9.237], [6.796, 8.162, 7.785], [7.65, 5.815, 6.929], [4.055, 0.388, 8.364], [0.745, 3.134, 7.786], [10.211, 9.507, 10.866], [5.267, 6.704, 21.089], [3.91, 4.397, 16.774], [7.105, 8.361, 18.554], [8.475, 6.196, 16.012], [5.266, 2.82, 22.562], [5.379, 5.793, 17.345], [3.516, 4.116, 22.192], [2.255, 0.444, 17.088], [1.767, 2.821, 22.565], [7.018, 9.367, 22.19], [0.017, 0.338, 20.804], [7.016, 2.867, 20.608], [2.022, 1.696, 18.878], [5.269, 8.072, 22.56], [5.266, 0.013, 22.614], [1.797, 4.161, 18.289], [3.515, 2.866, 20.607], [0.572, 5.308, 13.437], [3.517, 9.367, 22.19], [8.712, 1.712, 18.986], [7.014, 4.116, 22.192], [0.07, 2.85, 18.431], [8.87, 9.471, 18.934], [10.341, 3.532, 16.51], [3.517, 0.339, 20.8], [0.123, 1.039, 17.323], [8.765, 6.703, 21.09], [0.02, 8.117, 20.604], [10.383, 6.497, 16.915], [4.019, 9.948, 18.061], [0.017, 9.364, 22.191], [1.64, 6.865, 18.905], [3.518, 5.589, 20.803], [8.648, 6.983, 18.919], [5.357, 1.712, 18.997], [1.766, 6.703, 21.088], [6.01, 1.757, 14.728], [9.273, 5.426, 14.382], [3.968, 2.876, 12.411], [8.767, 8.072, 22.561], [8.766, 0.013, 22.619], [7.317, 3.316, 18.402], [3.466, 6.868, 16.988], [0.285, 7.32, 12.264], [0.018, 2.864, 20.61], [8.699, 0.349, 17.472], [10.342, 8.052, 18.407], [3.74, 3.053, 18.487], [7.733, 2.093, 16.657], [5.268, 1.453, 21.09], [3.518, 8.116, 20.605], [1.766, 5.262, 22.615], [5.266, 5.263, 22.617], [1.793, 5.663, 17.004], [1.767, 1.453, 21.092], [8.768, 2.822, 22.565], [6.816, 7.262, 16.888], [9.003, 4.168, 18.663], [8.763, 5.262, 22.618], [7.015, 5.589, 20.802], [1.287, 6.999, 14.434], [7.02, 8.117, 20.604], [1.766, 8.071, 22.559], [7.019, 0.341, 20.802], [1.768, 0.012, 22.618], [3.289, 8.204, 18.512], [0.016, 4.117, 22.194], [4.016, 1.677, 17.002], [5.468, 4.352, 18.762], [5.245, 7.195, 18.928], [8.769, 1.454, 21.093], [0.014, 5.589, 20.804], [10.369, 9.352, 14.06], [7.808, 5.763, 12.126], [4.218, 0.364, 13.408], [5.219, 0.486, 17.963], [1.938, 1.97, 15.611], [2.936, 9.852, 15.456], [4.14, 2.898, 15.008], [9.986, 0.455, 10.948], [6.651, 10.178, 17.73]]}, "structure_after_r2SCAN": {"cell_angstrom": [10.5, 10.5, 28.0], "elements": "O O O O O O Si O O O O O Si Si O O Si O O Si O O Si Si O O O Si O Si Si O O O O O Si O O O Si O O Si Si Si O Si Si Si Si Si O O Si Si O O O O O Si O O Si O O O O O O O Hf O Hf Hf O Hf Hf Hf O Hf O O O O O O O Hf Hf O Hf Hf O O O O Hf O O O Hf O O O O Hf O O O O O Hf O O O Hf Hf Hf O Hf O O O Hf Hf O O O O O O O O O O Hf Hf O O O Hf O O La O Be O O La Be O", "tags": "110111010000111101000011111101010110011010100010111110011111100110000001211121212222122121212111212211212112111221112111122221221122122221211122111111111", "positions_angstrom": [[8.744, 2.466, 14.044], [2.517, 9.228, 13.002], [5.738, 10.232, 6.493], [4.073, 5.052, 10.601], [7.599, 4.75, 16.815], [3.856, 0.677, 10.957], [6.43, 6.566, 7.722], [9.827, 4.236, 12.261], [1.25, 0.537, 7.606], [0.655, 1.933, 5.486], [3.642, 8.702, 6.932], [6.142, 5.999, 9.243], [6.466, 2.697, 10.426], [4.873, 6.398, 10.183], [10.068, 1.285, 9.349], [4.177, 5.477, 13.232], [0.728, 7.141, 8.123], [2.308, 2.034, 9.513], [9.621, 7.134, 5.576], [8.644, 1.46, 8.461], [10.139, 5.967, 7.88], [3.02, 0.403, 5.814], [3.608, 4.48, 12.043], [7.975, 1.627, 15.184], [6.52, 6.265, 13.864], [8.715, 0.098, 15.331], [8.893, 7.748, 14.978], [1.343, 3.195, 15.401], [0.461, 9.756, 5.381], [5.184, 6.812, 13.211], [0.999, 1.764, 8.643], [5.044, 2.545, 9.542], [2.16, 6.698, 7.47], [0.89, 7.394, 9.699], [6.717, 4.068, 11.164], [4.944, 6.432, 7.007], [1.363, 0.512, 5.99], [7.716, 2.358, 9.422], [10.206, 9.138, 16.692], [7.773, 0.113, 8.235], [3.841, 1.447, 9.541], [8.379, 9.39, 6.064], [6.236, 1.53, 11.593], [7.14, 9.61, 7.121], [4.124, 10.233, 6.871], [3.674, 7.267, 7.642], [4.688, 8.207, 13.878], [10.28, 2.947, 6.471], [10.34, 7.948, 10.832], [9.573, 9.155, 15.178], [1.257, 8.337, 13.465], [4.717, 1.352, 12.135], [0.732, 3.062, 13.913], [0.056, 8.493, 7.527], [9.87, 8.713, 6.074], [3.764, 9.556, 14.014], [2.128, 4.659, 15.19], [8.92, 7.251, 10.778], [2.035, 4.549, 12.124], [2.187, 9.352, 18.137], [10.112, 1.55, 11.985], [9.252, 5.818, 6.524], [8.962, 2.128, 7.009], [5.398, 7.082, 11.568], [9.915, 2.773, 12.958], [9.746, 4.379, 5.88], [3.961, 7.389, 9.237], [6.796, 8.162, 7.785], [7.65, 5.815, 6.929], [4.055, 0.388, 8.364], [0.745, 3.134, 7.786], [10.365, 9.541, 10.88], [5.918, 6.81, 21.152], [4.438, 4.561, 16.81], [7.778, 8.386, 18.641], [9.132, 6.125, 16.294], [5.917, 2.926, 22.625], [5.967, 5.88, 17.423], [4.167, 4.222, 22.255], [2.81, 0.57, 17.129], [2.418, 2.927, 22.628], [7.668, 9.473, 22.253], [0.668, 0.444, 20.867], [7.667, 2.973, 20.671], [2.606, 1.808, 18.975], [5.92, 8.178, 22.623], [5.917, 0.119, 22.677], [2.372, 4.252, 18.318], [4.165, 2.972, 20.67], [0.884, 5.393, 13.535], [4.167, 9.473, 22.253], [9.336, 1.797, 19.049], [7.665, 4.222, 22.255], [0.646, 2.956, 18.495], [9.535, 9.534, 19.005], [10.824, 3.535, 16.567], [4.167, 0.445, 20.863], [0.736, 1.115, 17.41], [9.415, 6.809, 21.153], [0.671, 8.223, 20.667], [11.083, 6.56, 17.016], [4.645, 10.092, 18.062], [0.668, 9.47, 22.254], [2.335, 6.959, 18.965], [4.168, 5.695, 20.866], [9.329, 7.041, 18.966], [5.996, 1.791, 19.006], [2.417, 6.809, 21.151], [6.433, 1.705, 14.877], [9.697, 5.369, 14.589], [4.146, 2.923, 12.452], [9.418, 8.178, 22.624], [9.417, 0.119, 22.682], [7.858, 3.356, 18.468], [4.122, 7.031, 17.035], [0.56, 7.393, 12.274], [0.668, 2.97, 20.673], [9.336, 0.405, 17.554], [11.032, 8.14, 18.467], [4.284, 3.17, 18.545], [8.244, 2.087, 16.748], [5.918, 1.559, 21.152], [4.168, 8.222, 20.668], [2.417, 5.368, 22.678], [5.917, 5.369, 22.68], [2.487, 5.763, 17.044], [2.417, 1.559, 21.155], [9.419, 2.928, 22.628], [7.47, 7.252, 17.015], [9.552, 4.259, 18.676], [9.414, 5.368, 22.681], [7.666, 5.695, 20.865], [1.666, 7.095, 14.406], [7.671, 8.223, 20.668], [2.417, 8.177, 22.622], [7.67, 0.447, 20.865], [2.418, 0.118, 22.68], [3.942, 8.341, 18.57], [0.666, 4.223, 22.257], [4.43, 1.903, 17.034], [6.015, 4.437, 18.835], [5.879, 7.298, 19.002], [9.419, 1.56, 21.156], [0.665, 5.695, 20.867], [10.693, 9.413, 14.047], [8.006, 5.699, 12.154], [4.498, 0.434, 13.436], [5.939, 0.466, 18.139], [2.432, 2.046, 15.579], [3.295, 9.898, 15.504], [4.643, 3.008, 15.031], [10.162, 0.488, 10.983], [7.29, 10.194, 17.882]]}, "run_times": ["melt and quench of 2 cells with the learned potential PET-MAD, 64 runs (153 atoms): 1,815 to 4,744 s each on 4 vCPUs (AMD EPYC, Intel Xeon).", "r²SCAN relaxation, 127 runs (153 atoms): 96 to 649 s each on 16 vCPUs (AMD EPYC, Intel Xeon).", "HSE06 single point, 4 runs (153 atoms): 370 to 755 s each on 16 vCPUs (AMD EPYC, Intel Xeon)."]}